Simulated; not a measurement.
{"formula": "FeC3O3S", "space_group": "P-1", "property": "orbital make-up of the electronic states", "method": {"name": "r²SCAN+rVV10, with Löwdin's projections of the states", "program": "our DFT code", "known_error": "In our tests on 61 crystals, our DFT code and VASP agreed within 0.05 eV on a centre and 1 point on a share nine times in ten, but another choice of orbitals often changes a share by 10 to 60% of itself, and typically moves a centre by 0.1 eV, or by 0.3 for an early metal's d and 0.7 for a metal's p."}, "notes": ["Our DFT code projects the states on free atoms' orbitals, made orthogonal by Löwdin's method, and our own script averages over energy, so counts and shares are approximate.", "A shell's centre is the mean energy of the middle 80% of its filled states, over all its element's atoms, and its marks are the means around their 10% and 90% points. Its count includes its share of the bonds, so a formally empty shell has one too.", "What a shell has below the lowest energy that is counted, as in the 2s bands of N, O and F, is left out, so its count can be short.", "Energies are from the valence-band top, and states are counted down to −12 eV. A shell may have gaps between its marks, so its centre is a mean and needn't be a level. Weight in a distant band can pull a mark far out, and the centre too.", "The shares of the highest filled and the lowest empty state are means over any states that are degenerate with them. Those within 0.3 eV can differ, since a flatter band nearby can outweigh that state.", "The rest of the states lies in shells that aren't named, such as most elements' outer s, or in no orbital, as between the atoms. Most metals' empty p shells aren't projected on, so their neighbours' counts and shares take in part of that weight.", "The remaining notes are on the crystal's structure and ground state.", "In a crystal of molecules, the gap in r²SCAN+rVV10 was typically 35 to 45% narrower than by G₀W₀ in our tests."], "values": {"filled_shells": {"Fe 3d": {"electrons_per_atom": 6.9, "centre_eV": -1.72, "lower_mark_eV": -5.7, "upper_mark_eV": -0.4}, "C 2p": {"electrons_per_atom": 2.2, "centre_eV": -5.75, "lower_mark_eV": -7.5, "upper_mark_eV": -2.9}, "O 2p": {"electrons_per_atom": 4.4, "centre_eV": -6.03, "lower_mark_eV": -8.7, "upper_mark_eV": -3.3}, "S 3p": {"electrons_per_atom": 4.1, "centre_eV": -3.36, "lower_mark_eV": -5.9, "upper_mark_eV": -1.0}}, "shares_within_0.3_eV_of_the_valence_band_top_percent": {"Fe 3d": 54, "C 2p": 14, "O 2p": 10, "S 3p": 4, "the rest": 18}, "shares_within_0.3_eV_of_the_conduction_band_bottom_percent": {"Fe 3d": 39, "S 3p": 32, "C 2p": 10, "O 2p": 5, "the rest": 15}, "shares_of_the_highest_filled_state_percent": {"Fe 3d": 55, "C 2p": 14, "O 2p": 10, "S 3p": 4, "the rest": 18}, "shares_of_the_lowest_empty_state_percent": {"S 3p": 49, "Fe 3d": 28, "C 2p": 7, "O 2p": 3, "the rest": 14}}, "structure": {"cell": {"a": 6.332, "b": 7.516, "c": 11.309, "alpha": 85.02, "beta": 75.06, "gamma": 78.67}, "sites": [["Fe", "2i", 0.1383, 0.0079, 0.2242], ["Fe", "2i", 0.2945, 0.6778, 0.2652], ["C", "2i", 0.0443, 0.5971, 0.3255], ["C", "2i", 0.104, 0.2147, 0.1382], ["C", "2i", 0.1401, 0.0131, 0.7124], ["C", "2i", 0.1652, 0.1019, 0.3553], ["C", "2i", 0.3468, 0.7048, 0.4081], ["C", "2i", 0.4692, 0.4656, 0.2309], ["O", "2i", 0.0811, 0.3525, 0.0864], ["O", "2i", 0.119, 0.4565, 0.6392], ["O", "2i", 0.1792, 0.1665, 0.4405], ["O", "2i", 0.32, 0.0315, 0.6705], ["O", "2i", 0.3804, 0.7235, 0.5005], ["O", "2i", 0.4212, 0.6741, 0.7901], ["S", "2i", 0.2429, 0.7937, 0.0834], ["S", "2i", 0.4843, 0.8719, 0.1435]], "relaxed_in": "r²SCAN+rVV10", "starting_structure": "a measured one from the Crystallography Open Database"}, "ground_state": {"method": "r²SCAN+rVV10", "program": "our DFT code", "energy_above_hull_meV_per_atom": 300, "magnetic_order": "none"}, "notes_on_the_results": {"notes": ["The remaining notes are on the crystal's structure and ground state.", "Its volume ends 7% smaller than in the measured structure from which it began. The calculation leaves out thermal and zero-point expansion."]}, "run_times": {"this_property": ["Our DFT code, r²SCAN+rVV10 single point with density of states (32 atoms, 48 k-points, 360-point k-mesh for the density of states): 2.2 min on 16 vCPUs (Intel Xeon)."]}}